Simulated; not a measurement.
{"formula": "MgFe2B4", "space_group": "Immm", "property": "Bader charges", "method": {"name": "r²SCAN, with Bader's analysis of the density", "program": "our DFT code", "known_error": "In our tests on over 100 crystals, our DFT code's and VASP's mean charges of an element differed by 0.01 e in the median, and by about 0.3 e at most, in perchlorates, where our DFT code's match a calculation with all the electrons."}, "notes": ["Sites are numbered by element in the order of the structure's list, and are given only where an element's atoms differ by 0.05 e or more.", "A Bader charge is not an oxidation state: in a salt it's usually smaller, and in an alloy it also counts how the atoms share the space.", "Our own script averages the atoms' charges, and gives any maximum of the density on a bond between two like atoms of a non-metal or metalloid to those atoms.", "Electrons between the atoms, as in an electride, count as an atom's unless the density has a maximum there.", "The remaining notes are on the crystal's structure and ground state.", "r²SCAN puts the magnetic metals Cr, Fe and Co too low in energy beside many of their compounds, so one that has been made can seem unstable, most of all where that element is among its competing phases.", "r²SCAN can give a metal moments that are too large, or that the real one lacks, and can choose the wrong order."], "structure": {"cell": {"a": 2.993, "b": 3.115, "c": 12.739}, "sites": [["Mg", "2a", 0, 0, 0], ["Fe", "4j", 0.5, 0, 0.1904], ["B", "4i", 0, 0, 0.4277], ["B", "4j", 0.5, 0, 0.3563]], "relaxed_in": "r²SCAN", "starting_structure": "a calculated one from the Alexandria database"}, "values": {"mean_charges_e": {"Mg": 1.68, "Fe": 0.52, "B": -0.68}, "charges_of_unlike_sites_e": {"B1": -0.76, "B2": -0.6}, "mean_basin_volumes_Å3": {"Mg": 4.3, "Fe": 9.7, "B": 8.9}}, "ground_state": {"method": "r²SCAN", "program": "our DFT code", "energy_above_hull_meV_per_atom": 74, "magnetic_order": "antiferromagnetic"}, "run_times": {"this_property": ["Our DFT code, r²SCAN single point with Bader charges (14 atoms, 768 k-points, spin-polarised): 33 s on 16 vCPUs (Intel Xeon)."]}}